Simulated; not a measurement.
{"material": "amorphous Si₃₃Ge₃₂S₃₅", "nominal_atomic_percent": {"Ge": 32.0, "S": 35.0, "Si": 33.0}, "how_its_cells_were_made": "A learned potential (a NEP) cooled 6 melts of about 100 atoms (starting temperature 1200 K) at 0.7 K/ps, under 0.3 GPa, and another, PET-MAD, annealed them. VASP, in r²SCAN+rVV10 without spin, then relaxed each glass's atoms and volume at 0 K. The melts were cooled under a load, which was chosen to bring six trial glasses near their measured densities. So fast a quench leaves more disorder than a real glass has, and the composition may really crystallise or unmix.", "cell": "Number 5 of 6. One cell's values scatter about the glass's.", "atoms_in_the_cell": {"Ge": 32, "S": 35, "Si": 33}, "structure": {"method": "A learned potential's quench, last relaxed in r²SCAN+rVV10 by our DFT code.", "cubic_cell_side_angstrom": 13.156, "positions_angstrom": {"Ge": [[0.96, 12.42, 1.06], [1.9, 10.3, 9.64], [10.24, 5.63, 4.2], [8.88, 11.93, 4.24], [12.58, 7.34, 0.92], [2.9, 11.01, 0.64], [11.96, 0.69, 3.56], [0.04, 10.13, 8.0], [8.22, 3.93, 7.9], [1.11, 6.73, 9.16], [7.7, 9.99, 3.3], [8.28, 0.05, 6.22], [10.7, 6.27, 7.94], [10.08, 4.61, 9.61], [9.49, 0.69, 2.85], [1.29, 3.12, 9.56], [2.55, 1.29, 8.37], [2.32, 9.43, 2.54], [1.44, 7.04, 2.41], [11.49, 11.64, 7.03], [9.33, 12.31, 8.26], [5.86, 0.17, 6.6], [9.53, 0.56, 10.25], [11.25, 2.58, 7.03], [9.0, 2.44, 6.09], [10.61, 7.48, 2.52], [6.97, 4.07, 2.95], [12.24, 7.98, 8.73], [1.61, 9.74, 12.12], [11.0, 10.78, 4.71], [12.27, 0.65, 6.05], [11.1, 10.83, 1.09]], "S": [[6.35, 10.48, 10.22], [10.45, 3.88, 2.63], [12.33, 5.72, 12.43], [7.24, 5.75, 6.92], [4.8, 3.94, 9.32], [11.51, 9.29, 10.79], [6.5, 7.33, 1.38], [4.33, 8.02, 7.46], [3.24, 6.84, 0.92], [7.81, 7.27, 10.05], [5.34, 2.31, 5.95], [3.41, 0.52, 3.46], [11.32, 8.6, 4.5], [8.62, 2.37, 12.92], [0.12, 13.03, 10.45], [0.27, 2.33, 3.0], [6.99, 12.48, 0.53], [2.8, 2.56, 0.79], [1.35, 9.44, 5.97], [5.37, 4.36, 12.89], [5.91, 2.14, 2.55], [7.58, 8.09, 4.55], [4.2, 7.57, 10.85], [6.2, 0.58, 8.82], [8.7, 5.55, 12.87], [8.38, 9.2, 7.48], [2.84, 4.46, 6.53], [5.56, 10.71, 3.25], [1.4, 1.1, 6.24], [12.43, 2.17, 12.66], [4.24, 12.93, 11.59], [8.5, 9.03, 12.72], [5.4, 5.32, 4.07], [2.29, 4.18, 11.27], [12.56, 5.47, 4.74]], "Si": [[9.32, 9.29, 1.54], [12.21, 4.79, 6.67], [5.91, 7.27, 3.46], [4.95, 2.46, 0.7], [12.55, 11.62, 2.9], [1.24, 10.83, 4.16], [4.07, 2.96, 7.52], [10.79, 2.38, 9.37], [7.56, 1.7, 11.1], [4.33, 9.0, 3.78], [3.02, 8.19, 9.17], [5.14, 12.2, 9.8], [12.51, 9.37, 12.8], [2.4, 12.68, 5.02], [1.85, 1.19, 2.13], [3.16, 12.07, 8.62], [3.64, 9.45, 6.03], [6.92, 5.29, 0.88], [2.52, 7.5, 12.23], [8.95, 2.9, 3.72], [3.96, 11.76, 6.48], [5.91, 0.77, 12.49], [9.59, 10.23, 11.32], [8.88, 0.38, 0.53], [12.69, 1.96, 10.55], [8.31, 10.41, 9.27], [8.44, 7.11, 8.01], [6.85, 3.56, 9.83], [12.55, 0.01, 12.49], [8.16, 5.29, 10.82], [1.05, 5.9, 11.41], [1.12, 4.76, 7.84], [10.34, 12.32, 12.33]]}}, "density": {"method": "The volume that VASP's r²SCAN+rVV10 gave after the learned potential's quench.", "known_error": "It was about 4% under the measured density in 32 chalcogenide glasses and films.", "g_per_cm3": 3.19}, "thermal_conductivity": {"method": "Calculated by the harmonic theory of Allen and Feldman, in r²SCAN+rVV10 without spin, by our plane-wave PAW DFT code. That relaxed the cell's atoms again at its volume, to 0.003 eV/Å, and found its force constants by perturbation theory, at 300 eV and Γ. They were interpolated to 4×4×4 wavevectors. The long-ranged forces of the Born charges are left out in this cell, where the filled and empty levels at that k-point, which may be a defect's, lie within 0.5 eV, and the levels there are smeared by 0.05 eV. A mode's diffusivity sums its couplings to the others by the heat flux, and we gave that sum's delta function a Gaussian's standard deviation of 0.73 meV, which is four spacings of the lower half of the modes. The modes have Bose–Einstein statistics, and the structure is frozen at every temperature. Anharmonicity, the long free paths of sound waves, any electrons' heat and a film's interfaces are left out.", "known_error": "It usually reads low, and it failed its check on changes. For about 35 chalcogenide glasses and films at room temperature, it gave a median of about 0.75 of the measured value, and 0.6 to 1.15 for eight in ten. Most bulk selenides read about 0.7, as did Ge₂Sb₂Te₅, the best-measured film, while one laboratory's films and two Te-rich glasses mostly read high. It followed the changes among bulk Ge–Ga–Se glasses, but among like tellurides it did worse than assuming none. Other temperatures are unchecked, and many such glasses soften or crystallise below 600 K.", "at_300_k_w_per_m_k": 0.313, "along_x_y_and_z_at_300_k_w_per_m_k": [0.296, 0.302, 0.342], "by_temperature_w_per_m_k": {"100 K": 0.242, "150 K": 0.279, "200 K": 0.297, "250 K": 0.307, "300 K": 0.313, "400 K": 0.32, "500 K": 0.323, "600 K": 0.325}}, "run_times": ["r²SCAN+rVV10 relaxation, perturbation theory and Allen–Feldman sums in our DFT code (100 atoms): 452 s on 16 vCPUs (AMD EPYC)."]}